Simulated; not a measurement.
{"formula": "YbAgSe2", "space_group": "P2_12_12_1", "property": "relaxed structure and formation energy", "method": {"name": "r²SCAN+rVV10", "program": "our DFT code", "known_error": "On compounds with a large volume per atom in our tests, it missed measured formation enthalpies by 0.06 eV per atom and volumes by 1.7% on average. Its competing phases and elements may have used any of our builds. Put on one zero, their energies agreed within 0.13 meV per atom in nine of ten, but about one magnetic run in fifty ended in another state."}, "notes": ["DFT took every step of the relaxation. No distortion of lower symmetry was looked for, except any that an order of spins or orbitals brings, so the crystal may be unstable against one.", "The values with spin–orbit coupling rest on a further run, with no atom moved and the spins started along c. All the others leave it out. In our tests on six compounds, our DFT code and VASP differed by 0.01 eV per atom on average in the coupling's effect on the formation energy.", "The hull is built from a list of measured and predicted phases of these elements, in the same method. Most of those were relaxed by a learned potential and then loosely by DFT, which in a few left the potential's cell as it was.", "In our tests the cohesive energies of 22 transition metals missed by 0.4 eV per atom on average, and a compound carries its elements' errors in proportion.", "The states at the Fermi level are averaged over about 0.1 eV.", "A label such as Se1 counts that element's sites, in the structure's order.", "The formation energy is relative to fcc Ag, fcc Yb and trigonal Se.", "r²SCAN binds trivalent Yb too weakly, by about 0.6 eV for each Yb atom beyond its usual error, and divalent YbCl₂ by 0.4, in our tests against measurement. It also puts Yb's filled 4f levels too high, which narrows the gap of a compound of divalent Yb or closes it.", "r²SCAN+rVV10 can give a metal moments that are too large, or that the real one lacks, and can choose the wrong order."], "caution": "Some of these results are doubtful; see the notes after them.", "structure": {"cell": {"a": 4.189, "b": 6.66, "c": 13.719}, "sites": [["Ag", "4a", -0.0033, 0.2029, 0.3737], ["Yb", "4a", 0.2674, 0.297, 0.8738], ["Se", "4a", 0.2329, -0.0043, 0.5246], ["Se", "4a", 0.267, 0.4043, 0.2268]], "relaxed_in": "r²SCAN+rVV10", "before_relaxation": {"source": "a calculated one from the Materials Project", "space_group": "P2_12_12_1", "cell": {"a": 4.365, "b": 6.72, "c": 13.845}, "sites": [["Ag", "4a", 0.0022, 0.2032, 0.3723], ["Yb", "4a", 0.2468, 0.3, 0.876], ["Se", "4a", 0.2385, 0.0127, 0.5226], ["Se", "4a", 0.2404, 0.4039, 0.2248]]}}, "values": {"formation_energy_eV_per_atom": -1.24, "energy_above_hull_meV_per_atom": 21, "cohesive_energy_eV_per_atom": 3.94, "band_gap_eV": 0.0, "states_at_fermi_level_per_eV_per_atom": 0.62, "unenhanced_sommerfeld_coefficient_mJ_per_K2_per_mol_of_atoms": 1.47, "density_g_per_cm3": 7.62, "volume_Å3_per_atom": 23.92, "magnetic_order": "antiferromagnetic", "kind_of_order_is_decided_in_this_method": true, "net_moment_μB_per_formula_unit": 0.0, "formation_energy_with_spin_orbit_eV_per_atom": -1.255, "band_gap_with_spin_orbit_eV": 0.0, "states_at_fermi_level_with_spin_orbit_per_eV_per_atom": 0.75, "dimensions_of_bonding": 3, "is_polar": false, "nearest_neighbours_Å": {"Ag–Se": 2.66, "Yb–Se": 2.84}, "neighbours": {"Ag": "4 Se (1 at 2.66, 1 at 2.67 and 2 at 2.68 Å) [AgSe₄, with angles of 98 to 133°]", "Yb": "6 Se (5 at 2.84 and 1 at 2.85 Å) [YbSe₆ octahedron, angles 85 to 95°]", "Se1": "2 Ag at 2.68 Å and 3 Yb at 2.84 Å", "Se2": "2 Ag at 2.66 and 2.67 Å and 3 Yb (2 at 2.84 and 1 at 2.85 Å)"}, "shortest_distances_of_other_pairs_Å": {"Ag–Yb": 3.47}, "lowest_mixture_of_other_formulas": [{"formula": "Yb3Se4", "space_group": "C2/m", "share_of_atoms": 0.583, "formation_energy_eV_per_atom": -2.077, "structure_is_by_analogy": true}, {"formula": "Ag2Se", "space_group": "P2_12_12_1", "share_of_atoms": 0.333, "formation_energy_eV_per_atom": -0.125, "structure_is_from": "the Materials Project"}, {"formula": "AgSe2", "space_group": "Pa-3", "share_of_atoms": 0.083, "formation_energy_eV_per_atom": -0.088, "structure_is_by_analogy": true}], "energy_above_that_mixture_meV_per_atom": 21}, "measured": ["Measured: density 7.64 g/cm³ (orthorhombic, AgErSe2 type, X-ray density)."], "notes_on_the_results": {"notes": ["Through its 4 Se, Ag shares edges with 3 Yb, and corners with 4 Ag (Ag–Se–Ag 100 to 126°) and 6 Yb. Through its 6 Se, Yb shares edges with 3 Ag and 4 Yb, and corners with 6 Ag and 4 Yb (Yb–Se–Yb 130 to 135°).", "Started from a learned potential's guess instead, DFT relaxes the crystal into another form, which isn't clearly lower.", "Another structure of this formula, one built by analogy in space group I4_1/amd, lies 21 meV per atom below the crystal. That structure has a formation energy of −1.260 eV per atom and 23.2 Å³ per atom, and is listed with 8 atoms in its primitive cell. On its own mesh of k-points, that structure's gap is zero in r²SCAN+rVV10 (a full calculation may find another magnetic order, and a gap that differs by about 1 eV).", "With an open 4f shell on Yb, the crystal may really have a gap: in our tests r²SCAN left none in NaYbS₂, to which HSE06 gave 2.2 eV."]}, "run_times": {"relaxation_and_ground_state": ["Our DFT code, r²SCAN+rVV10 single point, 4 runs (16 atoms): from 50 s (100 k-points, light settings) to 1.7 min (24 k-points, spin-polarised) on 4 vCPUs (AMD EPYC), summing to 4.3 min.", "Our DFT code, r²SCAN+rVV10 single point, 33 runs (spin-polarised): from 14 s (16 atoms, 100 k-points, light settings) to 4.2 min (32 atoms, 48 k-points, light settings) on 16 vCPUs, summing to 37 min.", "Our DFT code, r²SCAN+rVV10 relaxation, 10 runs: from 26 s (16 atoms, 96 k-points, 6 steps) to 4.1 min (16 atoms, 96 k-points, spin-polarised, 11 steps) on 16 vCPUs, summing to 16 min.", "Our DFT code, r²SCAN+rVV10 single point with band energies (32 atoms, 120 k-points, bands at 120 k-points, spin-polarised): 6.9 min on 16 vCPUs (AMD EPYC).", "Our DFT code, r²SCAN+rVV10 single point with density of states (32 atoms, 32 k-points, 256-point k-mesh for the density of states, spin-polarised): 2.5 min on 16 vCPUs (AMD EPYC).", "Our DFT code, r²SCAN+rVV10+SOC single point with density of states (32 atoms, 32 k-points, 256-point k-mesh for the density of states): 7.3 min on 16 vCPUs (AMD EPYC).", "Together these used 19 vCPU-hours."]}}